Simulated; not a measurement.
{"formula": "C18H16ClNO", "space_group": "P2_1", "property": "orbital make-up of the electronic states", "method": {"name": "r²SCAN+rVV10, with Löwdin's projections of the states", "program": "our DFT code", "known_error": "In our tests on 61 crystals, our DFT code and VASP agreed within 0.05 eV on a centre and 1 point on a share nine times in ten, but another choice of orbitals often changes a share by 10 to 60% of itself, and typically moves a centre by 0.1 eV, or by 0.3 for an early metal's d and 0.7 for a metal's p."}, "notes": ["Our DFT code projects the states on free atoms' orbitals, made orthogonal by Löwdin's method, and our own script averages over energy, so counts and shares are approximate.", "A shell's centre is the mean energy of the middle 80% of its filled states, over all its element's atoms, and its marks are the means around their 10% and 90% points. Its count includes its share of the bonds, so a formally empty shell has one too.", "What a shell has below the lowest energy that is counted, as in the 2s bands of N, O and F, is left out, so its count can be short.", "Energies are from the valence-band top, and states are counted down to −12 eV. A shell may have gaps between its marks, so its centre is a mean and needn't be a level. Weight in a distant band can pull a mark far out, and the centre too.", "The shares of the highest filled and the lowest empty state are means over any states that are degenerate with them. Those within 0.3 eV can differ, since a flatter band nearby can outweigh that state.", "The rest of the states lies in shells that aren't named, such as most elements' outer s, or in no orbital, as between the atoms.", "The remaining notes are on the crystal's structure and ground state.", "In a crystal of molecules, the gap in r²SCAN+rVV10 was typically 35 to 45% narrower than by G₀W₀ in our tests."], "structure": {"cell": {"a": 10.597, "b": 5.256, "c": 12.791, "beta": 88.6}, "sites": [["C", "2a", 0.0112, 0, 0.2124], ["C", "2a", 0.0522, 0.0175, 0.1129], ["C", "2a", 0.0642, 0.8597, 0.6701], ["C", "2a", 0.1009, 0.6396, 0.745], ["C", "2a", 0.1135, 0.7687, 0.5632], ["C", "2a", 0.1644, 0.8912, 0.069], ["C", "2a", 0.2151, 0.6739, 0.1156], ["C", "2a", 0.2234, 0.9853, 0.9775], ["C", "2a", 0.2432, 0.8743, 0.5341], ["C", "2a", 0.3084, 0.5586, 0.6698], ["C", "2a", 0.3232, 0.5591, 0.0745], ["C", "2a", 0.331, 0.8683, 0.936], ["C", "2a", 0.3412, 0.759, 0.6025], ["C", "2a", 0.3819, 0.6561, 0.9845], ["C", "2a", 0.3982, 0.4428, 0.7312], ["C", "2a", 0.446, 0.2287, 0.3373], ["C", "2a", 0.4658, 0.8437, 0.5995], ["C", "2a", 0.4775, 0.0269, 0.2716], ["H", "2a", -0.001, 0.6395, 0.9403], ["H", "2a", 0.0381, 0.3822, 0.3295], ["H", "2a", 0.046, 0.7967, 0.5012], ["H", "2a", 0.0633, 0.8898, 0.2691], ["H", "2a", 0.1064, 0.0403, 0.6926], ["H", "2a", 0.1586, 0.7072, 0.8088], ["H", "2a", 0.168, 0.5916, 0.1836], ["H", "2a", 0.1842, 0.1516, 0.9397], ["H", "2a", 0.2428, 0.0816, 0.5412], ["H", "2a", 0.2669, 0.8301, 0.4522], ["H", "2a", 0.3604, 0.3908, 0.1119], ["H", "2a", 0.3759, 0.9403, 0.8648], ["H", "2a", 0.3695, 0.2866, 0.7817], ["H", "2a", 0.4066, 0.9369, 0.2244], ["H", "2a", 0.4657, 0.5651, 0.952], ["H", "2a", 0.4937, 0.9997, 0.5485], ["O", "2a", 0.1253, 0.4953, 0.5769], ["N", "2a", 0.1806, 0.4681, 0.6777], ["Cl", "2a", 0.2914, 0.3395, 0.3416]], "relaxed_in": "r²SCAN+rVV10", "starting_structure": "a measured one from the Crystallography Open Database"}, "values": {"filled_shells": {"C 2p": {"electrons_per_atom": 2.8, "centre_eV": -4.65, "lower_mark_eV": -9.1, "upper_mark_eV": -0.9}, "H 1s": {"electrons_per_atom": 0.7, "centre_eV": -5.47, "lower_mark_eV": -9.6, "upper_mark_eV": -2.7}, "O 2p": {"electrons_per_atom": 4.3, "centre_eV": -3.77, "lower_mark_eV": -8.7, "upper_mark_eV": -0.9}, "N 2p": {"electrons_per_atom": 3.2, "centre_eV": -4.25, "lower_mark_eV": -9.6, "upper_mark_eV": -0.1}, "Cl 3p": {"electrons_per_atom": 5.1, "centre_eV": -3.24, "lower_mark_eV": -6.6, "upper_mark_eV": -1.5}}, "shares_within_0.3_eV_of_the_valence_band_top_percent": {"C 2p": 70, "N 2p": 15, "O 2p": 6, "Cl 3p": 4, "H 1s": 1, "the rest": 4}, "shares_within_0.3_eV_of_the_conduction_band_bottom_percent": {"C 2p": 91, "H 1s": 1, "N 2p": 1, "the rest": 7}, "shares_of_the_highest_filled_state_percent": {"C 2p": 70, "N 2p": 14, "O 2p": 8, "Cl 3p": 3, "H 1s": 1, "the rest": 4}, "shares_of_the_lowest_empty_state_percent": {"C 2p": 91, "H 1s": 1, "N 2p": 1, "the rest": 7}}, "ground_state": {"method": "r²SCAN+rVV10", "program": "our DFT code", "energy_above_hull_meV_per_atom": 269, "magnetic_order": "none"}, "run_times": {"this_property": ["Our DFT code, r²SCAN+rVV10 single point with density of states (74 atoms, 45 k-points, 330-point k-mesh for the density of states): 4.0 min on 16 vCPUs (AMD EPYC)."]}}